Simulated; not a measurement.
{"formula": "ZrPt", "space_group": "Pnma", "property": "Bader charges", "method": {"name": "r²SCAN, with Bader's analysis of the density", "program": "our DFT code", "known_error": "In our tests on over 100 crystals, our DFT code's and VASP's mean charges of an element differed by 0.01 e in the median, and by about 0.3 e at most, in perchlorates, where our DFT code's match a calculation with all the electrons."}, "notes": ["A Bader charge is not an oxidation state: in a salt it's usually smaller, and in an alloy it also counts how the atoms share the space.", "Our own script averages the atoms' charges, and gives any maximum of the density on a bond between two like atoms of a non-metal or metalloid to those atoms.", "Electrons between the atoms, as in an electride, count as an atom's unless the density has a maximum there.", "The values leave out spin–orbit coupling."], "values": {"mean_charges_e": {"Zr": 1.78, "Pt": -1.78}, "mean_basin_volumes_Å3": {"Zr": 13.5, "Pt": 24.7}}, "structure": {"cell": {"a": 6.444, "b": 4.355, "c": 5.451}, "sites": [["Zr", "4c", 0.1784, 0.25, 0.1432], ["Pt", "4c", 0.0455, 0.25, 0.6615]], "relaxed_in": "r²SCAN", "starting_structure": "a calculated one from the Alexandria database"}, "ground_state": {"method": "r²SCAN", "program": "our DFT code", "energy_above_hull_meV_per_atom": 17, "magnetic_order": "none"}, "notes_on_the_results": {"notes": ["The remaining notes are on the crystal's structure and ground state.", "The crystal lies 17 meV per atom above another structure of this formula, one from the Materials Project in space group Cmcm."]}, "run_times": {"this_property": ["Our DFT code, r²SCAN single point with Bader charges (8 atoms, 588 k-points): 53 s on 4 vCPUs (Intel Xeon)."]}}